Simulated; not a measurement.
{"formula": "K4Ge(P2S6)2", "space_group": "C2/c", "property": "an insulator's optical gap, which is its quasiparticle gap less the exciton's binding", "method": {"name": "G₀W₀ with the Bethe–Salpeter equation, starting from the crystal as relaxed in r²SCAN+rVV10", "program": "dft", "as_run": ["Optical gap by G₀W₀ and the Bethe–Salpeter equation, in the DFT code, from r²SCAN's states on its structure from r²SCAN+rVV10. Spin–orbit coupling, phonons and the ions' screening are left out."], "by_quantity": ["optical gap: G₀W₀ and the Bethe–Salpeter equation, for the lowest exciton, which may be dark or indirect"], "in_general": "The lowest singlet exciton's binding energy is taken off G₀W₀'s gap from r²SCAN, which copper can make 1 eV too low. Spin–orbit coupling, phonons and the ions' screening are left out. The result missed 45 measured optical gaps above 3 eV by 0.4 eV on average, against HSE06's 0.8. It was 0.3 eV too high in d⁰ and f⁰ oxides under 5 eV, probably partly because our basis is incomplete, and averaged 0.3 too low above 5 eV. The DFT code calculates the quasiparticle levels and solves the equation. Our own scripts extrapolate both in k-points and basis, subtract the binding from the gap, and use the Wannier–Mott formula for an exciton that is too wide.", "caveats": ["No parameter was fitted to measurement, but r²SCAN is G₀W₀'s usual start here because it came nearest to measured gaps in tests, which may have included this crystal."]}, "notes": ["Optical gap by G₀W₀ and the Bethe–Salpeter equation, in the DFT code, from r²SCAN's states on its structure from r²SCAN+rVV10. Spin–orbit coupling, phonons and the ions' screening are left out."], "caution": "Some of these results are doubtful; see the notes after them.", "values": {"optical_gap_by_G₀W₀_and_the_Bethe–Salpeter_equation_in_eV": 3.16, "energy_of_the_lowest_direct_exciton_by_G₀W₀_and_the_Bethe–Salpeter_equation_in_eV": 3.21, "excess_of_the_least_direct_gap_over_the_band_gap_by_G₀W₀_before_the_exciton_in_eV": 0.06, "binding_energy_of_the_exciton_that_the_optical_gap_counts_in_eV": 0.79, "band_gap_by_G₀W₀_before_the_exciton_in_eV": 3.95, "is_found_to_have_a_dark_or_weak_lowest_exciton_with_no_bright_line_within_0.4_eV_(counted_as_no_if_its_brightness_isn't_calculated)": true}, "structure": {"cell": {"a": 11.992, "b": 7.764, "c": 23.176, "beta": 99.81}, "sites": [["K", "8f", 0.0972, 0.0883, 0.1857], ["K", "8f", 0.1845, 0.4766, 0.545], ["Ge", "4e", 0, 0.541, 0.25], ["P", "8f", 0.0963, 0.2844, 0.8748], ["P", "8f", 0.1494, 0.437, 0.3839], ["S", "8f", 0.0409, 0.2999, 0.4199], ["S", "8f", 0.0678, 0.323, 0.6789], ["S", "8f", 0.0789, 0.2067, 0.9532], ["S", "8f", 0.1444, 0.3748, 0.2918], ["S", "8f", 0.1915, 0.1484, 0.8289], ["S", "8f", 0.1906, 0.0686, 0.5777]], "relaxed_in": "r²SCAN+rVV10", "starting_structure": "a measured one from the Crystallography Open Database"}, "notes_on_the_results": {"notes": ["Band gap by G₀W₀: 3.95 eV, indirect, from the zone-boundary point k = (0.5, 0.5, −0.5) to Γ. The least direct gap is 4.00 eV, at Γ. Other k-points, in another valley or along a flat band, lie so near an edge in energy that whether the gap is direct is too close to tell. Taken at face value, the valence band is 0.02 eV lower at a point near k = (0.46, 0.04, −0.61) than at the zone-boundary point k = (0.5, 0.5, −0.5), and the conduction band is 0.02 eV higher at a point near k = (0, 0.33, 0) than at Γ. In r²SCAN+rVV10 the valence-band top is at a point near k = (0.38, 0, −0.61), where G₀W₀'s band is too near its own top to tell which is higher. Here k is in the reciprocal axes of the conventional cell.", "On r²SCAN's bands, all moved by one shift, the equation binds the lowest singlet exciton by 0.80 eV below the least direct gap, with an electronic permittivity of 3.80 in the random-phase approximation, after numerical corrections to the 0.78 and 0.78 eV that meshes of 9 and 16 k-points give. On G₀W₀'s own levels, by a run on a coarse mesh, that becomes 0.79 eV.", "The lowest singlet is dark, with an oscillator strength under 0.0001 per nm³. It sets the optical gap all the same, since it can still absorb a little, by itself or with a phonon. Where the first bright line lies isn't settled.", "Optical gap: 3.16 eV, with a numerical error of about 0.06 eV. The binding energy is taken off the band gap, which lies a little under the least direct one."], "on_the_method": {"uncertainty_of_the_calculation": {"optical gap": "0.06 eV"}}}, "run_times": {"this_calculation": ["G₀W₀@r²SCAN quasiparticle energies with their ground state, 3 runs (42 atoms): from 50 s (2 k-points, 2,556 bands, 100 eV screening cutoff) to 2.9 min (2 k-points, 2,740 bands, 105 eV screening cutoff) on 16 vCPUs, summing to 4.6 min.", "G₀W₀@r²SCAN quasiparticle energies with their ground state, 3 runs (42 atoms): from 78 s (9 k-points, 2,556 bands, 100 eV screening cutoff) to 19 min (2 k-points, 10,263 bands, 260 eV screening cutoff) on 60 vCPUs (AMD EPYC), summing to 26 min.", "r²SCAN+rVV10 single point with band energies (42 atoms, 12 k-points, bands at 3 k-points): 11 s on 16 vCPUs (AMD EPYC).", "r²SCAN single point, 2 runs (42 atoms): 11 s (12 k-points) and 46 s (48 k-points) on 16 vCPUs.", "r²SCAN single point with band energies, 5 runs (42 atoms): from 13 s (12 k-points, bands at 15 k-points) to 69 s (12 k-points, bands at 39 k-points) on 16 vCPUs, summing to 3.1 min.", "r²SCAN DFPT permittivity and Born charges with their ground state (42 atoms, 24 k-points, 96-point k-mesh for the field's response in a reduced basis): 17 min on 16 vCPUs (AMD EPYC).", "BSE@r²SCAN singlet and triplet excitons with their ground state and RPA screening, 3 runs (42 atoms, 50 valence and 12 conduction bands, 854 empty bands in the screening, 50 eV screening cutoff): from 3.5 min (9 k-points) to 15 min (16 k-points) on 16 vCPUs, summing to 25 min.", "BSE@r²SCAN singlet and triplet excitons with their ground state and RPA screening (42 atoms, 9 k-points, 75 valence and 47 conduction bands, 2,786 empty bands in the screening, 110 eV screening cutoff): 21 min on 32 vCPUs (AMD EPYC).", "BSE@G₀W₀@r²SCAN singlet exciton with its quasiparticle energies and ground state (42 atoms, 9 k-points, 50 valence and 12 conduction bands, 2,414 empty bands in the screening, 100 eV screening cutoff): 63 min on 16 vCPUs (AMD EPYC).", "Together these used 67 vCPU-hours."]}}